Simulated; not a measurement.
{"formula": "RbPmMo2O8", "space_group": "P-3m1", "property": "band gap", "method": {"name": "HSE06, without phonons or spin–orbit coupling", "program": "our DFT code"}, "notes": ["Real 4f levels can lie within the gap, and absorb light below it.", "The remaining notes are on the crystal's structure and ground state.", "Pm is calculated as trivalent, with its 4f electrons held in the core, so their moment and levels are left out. Its PAW file is pslibrary's, regenerated with an added f projector that was set by agreement with VASP."], "caution": "The crystal's structure or ground state is in some doubt; see the notes after the results.", "structure": {"cell": {"a": 6.053, "c": 7.808}, "sites": [["Rb", "1a", 0, 0, 0], ["Pm", "1b", 0, 0, 0.5], ["Mo", "2d", "1/3", "2/3", 0.2375], ["O", "2d", "1/3", "2/3", 0.0171], ["O", "6i", 0.1726, 0.8274, 0.312]], "relaxed_in": "r²SCAN", "starting_structure": "a calculated one from the Alexandria database"}, "values": {"band_gap_eV": 5.55, "gap_type": "indirect", "valence_top_at": "M", "conduction_bottom_at": "Γ", "least_direct_gap_eV": 5.58, "least_direct_gap_at": "Γ"}, "ground_state": {"method": "r²SCAN", "program": "our DFT code", "energy_above_hull_meV_per_atom": 47, "band_gap_eV": 4.49, "magnetic_order_without_4f_moments": "none"}, "notes_on_the_results": {"notes": ["The remaining notes are on the crystal's structure and ground state.", "The crystal lies 47 meV per atom above another structure of this formula, one built by analogy with a form of RbPrMo₂O₈, in space group P4/nnc."], "on_the_method": {"known_error": "In our tests on 35 oxides of early transition metals to which it gave over 4 eV, HSE06's gap was always wider than the measured one, mostly an edge of absorption, by 1.0 eV on average."}}, "run_times": {"this_property": ["Our DFT code, HSE06 single point with band energies (12 atoms, 18 k-points, bands at 2 k-points): 28 s on 16 vCPUs (Intel Xeon)."]}}